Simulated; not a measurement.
{"formula": "Ti2Nb6Mo", "space_group": "P-1", "property": "orbital make-up of the electronic states", "method": {"name": "r²SCAN, with Löwdin's projections of the states", "program": "our DFT code", "known_error": "In our tests on 61 crystals, our DFT code and VASP agreed within 0.05 eV on a centre and 1 point on a share nine times in ten, but another choice of orbitals often changes a share by 10 to 60% of itself, and typically moves a centre by 0.1 eV, or by 0.3 for an early metal's d and 0.7 for a metal's p."}, "notes": ["Our DFT code projects the states on free atoms' orbitals, made orthogonal by Löwdin's method, and our own script averages over energy, so counts and shares are approximate.", "A shell's centre is the mean energy of the middle 80% of its filled states, over all its element's atoms, and its marks are the means around their 10% and 90% points. Its count includes its share of the bonds, so a formally empty shell has one too.", "Energies are from the Fermi level, and states are counted down to −17 eV. A shell may have gaps between its marks, so its centre is a mean and needn't be a level. Weight in a distant band can pull a mark far out, and the centre too.", "Densities of states are of both spins, and are converged to about 5%, except beside narrow peaks and in dips. Those at the Fermi level are averaged over about 0.1 eV, so beside a steep edge they take in its tail.", "The rest of the states lies in shells that aren't named, such as most elements' outer s, or in no orbital, as between the atoms. Most metals' empty p shells aren't projected on, so their neighbours' counts and shares take in part of that weight."], "structure": {"cell": {"a": 2.828, "b": 7.027, "c": 8.149, "alpha": 101.11, "beta": 91.05, "gamma": 97.4}, "sites": [["Ti", "2i", 0.13, 0.3313, 0.5551], ["Nb", "2i", 0.2196, 0.6695, 0.112], ["Nb", "2i", 0.3596, 0.9995, 0.6666], ["Nb", "2i", 0.4246, 0.3262, 0.2199], ["Mo", "1a", 0, 0, 0]], "relaxed_in": "r²SCAN", "starting_structure": "a calculated one from the Alexandria database"}, "values": {"filled_shells": {"Ti 3d": {"electrons_per_atom": 2.8, "centre_eV": -1.18, "lower_mark_eV": -2.8, "upper_mark_eV": -0.2}, "Nb 4d": {"electrons_per_atom": 4.3, "centre_eV": -1.72, "lower_mark_eV": -3.3, "upper_mark_eV": -0.4}, "Mo 4d": {"electrons_per_atom": 5.2, "centre_eV": -2.05, "lower_mark_eV": -3.5, "upper_mark_eV": -0.5}}, "states_at_the_fermi_level_per_eV_per_atom": 1.23, "mean_states_per_eV_per_atom_in_ranges_from_the_fermi_level": {"−1.5 to 0 eV": 1.42, "−0.3 to 0 eV": 1.29, "0 to 0.3 eV": 1.23, "0 to 1.5 eV": 0.76}, "shares_at_the_fermi_level_percent": {"Nb 4d": 51, "Ti 3d": 29, "Mo 4d": 6, "the rest": 14}, "states_at_the_fermi_level_per_eV_per_atom_of_its_element": {"Ti 3d": 1.59, "Nb 4d": 0.94, "Mo 4d": 0.67}}, "ground_state": {"method": "r²SCAN", "program": "our DFT code", "energy_above_hull_meV_per_atom": 37, "magnetic_order": "none"}, "notes_on_the_results": {"notes": ["Within 1.5 eV of the Fermi level the density of states, per eV and atom and averaged over about 0.1 eV, is highest (1.60) at −0.45 eV. It stays above half of that from −2.03 to +0.58 eV, which reaches beyond those 1.5 eV. Within 1.5 eV of the Fermi level it is lowest (0.48) at +1.20 eV."]}, "run_times": {"this_property": ["Our DFT code, r²SCAN single point with density of states (9 atoms, 325 k-points, 2,070-point k-mesh for the density of states): 70 s on 16 vCPUs (AMD EPYC)."]}}